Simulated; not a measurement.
{"formula": "Cu2MgSiS4", "space_group": "Pmn2_1", "property": "the gap and the moments in a hybrid functional", "method": {"name": "a hybrid functional, starting from the crystal as relaxed in r²SCAN", "program": "dft", "settings": {"hybrid": "PBE0"}, "run_in": "PBE0", "as_run": ["The DFT code calculated the crystal as relaxed in r²SCAN, with no atom moved, in PBE0, which has 25% exact exchange at every range, with the rest of exchange and correlation from PBE."], "in_general": "Bands and any moments are made self-consistent in the hybrid from the ground state's magnetic order, with atoms held and without spin–orbit coupling. The less a crystal screens, the more exact exchange it needs. In our tests against 125 nonmagnetic solids' measured gaps, HSE06 was mostly nearer where PBE0 gave under 5 eV, which averaged 0.5 too wide. PBE0 was nearer above. Beyond 6.5 eV both fell short. The DFT code gives the levels and the moments, and our own scripts find the band edges among them."}, "notes": ["The DFT code calculated the crystal as relaxed in r²SCAN, with no atom moved, in PBE0, which has 25% exact exchange at every range, with the rest of exchange and correlation from PBE."], "structure": {"cell": {"a": 7.543, "b": 6.406, "c": 6.17}, "sites": [["Cu", "4b", 0.2479, 0.1766, 0], ["Mg", "2a", 0, 0.3439, 0.4897], ["Si", "2a", 0, 0.678, 0.9919], ["S", "2a", 0, 0.3587, 0.889], ["S", "2a", 0, 0.6953, 0.3389], ["S", "4b", 0.2284, 0.8379, 0.8691]], "relaxed_in": "r²SCAN", "starting_structure": "a measured one from the Crystallography Open Database"}, "values": {"band_gap_by_PBE0_in_eV": 3.77}, "notes_on_the_results": {"notes": ["Band gap (PBE0): 3.77 eV, direct, at Γ. r²SCAN's own gap is 2.22 eV, and direct."]}, "run_times": {"this_calculation": ["PBE0 single point with band energies (16 atoms, 36 k-points, bands at 6 k-points): 40 s on 16 vCPUs (Intel Xeon)."]}}